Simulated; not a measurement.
{"formula": "Cu2C2N3H2Br2", "space_group": "C2/c", "property": "electric field gradients and quadrupole couplings", "method": {"name": "r²SCAN", "program": "dft", "known_error": "In our tests on 74 crystals, none a known magnet or with a U, 83 quadrupole couplings lay typically 10% from the measured ones, but small ones can be far off, and in four salts with nearly degenerate d orbitals Fe's Mössbauer splittings were mostly 1.6 to 3 times too large."}, "notes": ["The gradients are for atoms at rest. Vzz is the tensor's principal value of largest size. A coupling is the size of eQVzz/h, for the isotope's tabulated quadrupole moment Q (Stone, IAEA, INDC(NDS)-0833, 2021). A site's number counts its element's sites in the structure's order.", "The gradients are those of the magnetic state, whose order, uneven filling of the orbitals or slight distortion can give a site a gradient or an asymmetry that the structure's symmetry forbids. Where it makes a site's atoms differ, the largest is given. An NQR line leaves out the hyperfine field of that order, which would split it.", "Our tests had no ²H, and no ¹⁴N in a molecule. Where water or a CH₃, NH₃ or NH₄ group turns, a measured coupling is an average, and can be far smaller.", "The remaining notes are on the crystal's structure and ground state.", "r²SCAN binds monovalent Cu in halides too weakly against divalent Cu and the metal, by 0.3 to 0.5 eV for each Cu atom in our tests against measurement. So it makes the real CuCl, CuBr and CuI unstable, and halides with less Cu too stable.", "r²SCAN can choose the wrong magnetic order, or give one to a crystal that really has none."], "caution": "Some of these results are doubtful; see the notes after them.", "structure": {"cell": {"a": 9.761, "b": 12.402, "c": 7.018, "beta": 131.25}, "sites": [["Cu", "4a", 0, 0, 0], ["Cu", "4e", 0, 0.4552, 0.25], ["C", "8f", 0.0062, 0.2321, 0.4062], ["N", "4e", 0, 0.2994, 0.25], ["N", "8f", 0.0038, 0.1299, 0.3506], ["H", "8f", 0.012, 0.2578, 0.5578], ["Br", "8f", 0.2391, 0.4246, 0.0484]], "relaxed_in": "r²SCAN", "starting_structure": "a measured one from the Crystallography Open Database"}, "values": {"sites": {"Cu1": {"Vzz_1e21_V_per_m2": -6.6, "asymmetry": 0.47, "Vzz_axis": "at 89° to its shortest bond (to N)", "isotope": "63Cu", "quadrupole_coupling_size_MHz": 35.1, "highest_NQR_line_MHz": 18.2}, "Cu2": {"Vzz_1e21_V_per_m2": 6.92, "asymmetry": 0.87, "Vzz_axis": "at 90° to its shortest bond (to N)", "isotope": "63Cu", "quadrupole_coupling_size_MHz": 36.8, "highest_NQR_line_MHz": 20.6}, "C": {"Vzz_1e21_V_per_m2": -2.12, "asymmetry": 0.45}, "N1": {"Vzz_1e21_V_per_m2": -4.23, "asymmetry": 0.68, "isotope": "14N", "quadrupole_coupling_size_MHz": 2.09, "highest_NQR_line_MHz": 1.92}, "N2": {"Vzz_1e21_V_per_m2": 6.65, "asymmetry": 0.43, "isotope": "14N", "quadrupole_coupling_size_MHz": 3.28, "highest_NQR_line_MHz": 2.82}, "H": {"Vzz_1e21_V_per_m2": 2.91, "asymmetry": 0.09, "isotope": "2H", "quadrupole_coupling_size_MHz": 0.201, "highest_NQR_line_MHz": 0.156}, "Br": {"Vzz_1e21_V_per_m2": 19.4, "asymmetry": 0.5, "isotope": "79Br", "quadrupole_coupling_size_MHz": 145, "highest_NQR_line_MHz": 75.3}}}, "ground_state": {"method": "r²SCAN", "program": "dft", "energy_above_hull_meV_per_atom": 151, "magnetic_order": "antiferromagnetic"}, "notes_on_the_results": {"notes": ["By Löwdin's projections, Cu1's d orbitals hold 9.46 electrons, and dxy + dx²−y² − (dxz + dyz)/2 − dz² is −0.41, with z along the axis of Vzz; Cu2's d orbitals hold 9.75 electrons, and dxy + dx²−y² − (dxz + dyz)/2 − dz² is −0.13, with z along the axis of Vzz. These counts move charge from anions to cations, so they compare only between sites with like neighbours, and to about 0.03 electron. A positive imbalance makes Vzz more positive, but uneven p orbitals, which aren't counted, often outweigh it.", "Where the asymmetry is near 1, Vzz's sign and axis say little.", "The remaining notes are on the crystal's structure and ground state.", "Without a U, the gap in r²SCAN of a compound with moments on an open d shell can be several times too narrow."]}, "run_times": {"this_property": ["r²SCAN single point with electric field gradients (44 atoms, 64 k-points, spin-polarised): 54 s on 16 vCPUs (AMD EPYC).", "r²SCAN single point (44 atoms, 64 k-points, spin-polarised): 80 s on 16 vCPUs (AMD EPYC).", "Together these used 36 vCPU-minutes."]}}